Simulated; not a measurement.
{"formula": "Er2CdS4", "space_group": "Fd-3m", "property": "the gap and the moments in a hybrid functional", "method": {"name": "a hybrid functional, starting from the crystal as relaxed in r²SCAN", "program": "dft", "settings": {"hybrid": "r2SCAN0"}, "run_in": "r²SCAN0", "as_run": ["The DFT code calculated the crystal as relaxed in r²SCAN, with no atom moved, in r²SCAN0, which has 25% exact exchange at every range, with the rest of exchange and correlation from r²SCAN."], "in_general": "Bands and any moments are made self-consistent in the hybrid from the ground state's magnetic order, with atoms held and without spin–orbit coupling. The less a crystal screens, the more exact exchange it needs. In our tests against 125 nonmagnetic solids' measured gaps, HSE06 was mostly nearer where PBE0 gave under 5 eV, which averaged 0.5 too wide. PBE0 was nearer above. Beyond 6.5 eV both fell short. The DFT code gives the levels and the moments, and our own scripts find the band edges among them.", "caveats": ["The 4f electrons of Er are held in the core, so these bands lack their levels, some of which may really lie inside a gap.", "Our PAW files hold the 4f electrons of Er in the core, as those of a trivalent ion, so its 4f moments and levels are left out unless a method treats that shell by name."]}, "notes": ["The DFT code calculated the crystal as relaxed in r²SCAN, with no atom moved, in r²SCAN0, which has 25% exact exchange at every range, with the rest of exchange and correlation from r²SCAN.", "The 4f electrons of Er are held in the core, so these bands lack their levels, some of which may really lie inside a gap."], "values": {"band_gap_by_r²SCAN0_in_eV": 3.07}, "structure": {"origin_choice": 2, "cell": {"a": 11.155}, "sites": [["Er", "16c", 0, 0, 0], ["Cd", "8b", 0.375, 0.375, 0.375], ["S", "32e", 0.2425, 0.2425, 0.2425]], "relaxed_in": "r²SCAN", "starting_structure": "a measured one from the Crystallography Open Database"}, "notes_on_the_results": {"notes": ["Band gap (r²SCAN0): 3.07 eV, direct, at Γ. r²SCAN's own gap is 1.58 eV, and direct."]}, "run_times": {"this_calculation": ["r²SCAN0 single point with band energies (14 atoms, 3×3×3 k-mesh, bands at 1 k-point): 31 s on 16 vCPUs (AMD EPYC)."]}}